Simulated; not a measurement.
{"formula": "Nd2CdGe2", "space_group": "P4/mbm", "property": "surface energy and work function", "of": {"face": "(1 0 0)", "termination": "half a plane of Cd, with Ge at 0.89 Å beneath it as cut"}, "method": {"name": "r²SCAN on a slab", "program": "our DFT code", "known_error": "In our r²SCAN tests, work functions were 0.2 eV too low on average and up to 0.7 (37 faces of 16 crystals), and five elements' mean surface energies within 21% of measurement; compounds' are untested."}, "notes": ["The surface stress is rough: in our test on one face of a metal, it went from 0.8 to 1.9 N/m with the mesh and the thickness.", "The cut leaves half of one plane on each side, and a face that ends in a whole plane can have very different values.", "The slab is bare and stoichiometric. A learned potential (PET-OMat) chose its cut and starting positions, from which r²SCAN relaxed it. A reconstruction may have been missed, and no other thickness was tried.", "The remaining notes are on the crystal's structure and ground state.", "Nd is calculated as trivalent, with its 4f electrons held in the core, so their moment and levels are left out. Its PAW file is pslibrary's, regenerated with an added f projector that was set by agreement with VASP."], "structure": {"cell": {"a": 7.492, "c": 4.344}, "sites": [["Nd", "4g", 0.1799, 0.6799, 0], ["Cd", "2b", 0, 0, 0.5], ["Ge", "4h", 0.3815, 0.8815, 0.5]], "relaxed_in": "r²SCAN", "starting_structure": "a calculated one from the Materials Project", "slab": {"atoms": 40, "thickness_A": 15.0, "surface_cell": {"a": 4.34, "b": 14.98, "gamma": 90.0}}}, "values": {"surface_energy_J_per_m2": 1.1, "work_function_eV": 3.82, "tensile_surface_stress_averaged_over_directions_N_per_m": 0.3, "outer_atoms_move_out_from_slab_middle_A": {"Cd": -0.16}}, "ground_state": {"method": "r²SCAN", "program": "our DFT code", "energy_above_hull_meV_per_atom": 0, "magnetic_order_without_4f_moments": "none"}, "notes_on_the_results": {"notes": ["The cut breaks 12.3 Nd–Cd (3.50 Å), 12.3 Nd–Ge (3.15 Å), 9.2 Nd–Nd (3.81 to 3.89 Å), 6.1 Cd–Ge (2.99 Å) and 3.1 Ge–Ge (2.51 Å) bonds per nm², for the two new faces together.", "Another cut of this face gives 1.1 J/m², as the mean of its two sides."]}, "run_times": {"this_property": ["The learned potential PET-OMat, first guess at the structure, which DFT may not use (10 atoms): 7 s on 4 vCPUs (AMD EPYC).", "The learned potential PET-OMat, screening and relaxations of candidate slabs, 3 runs (at most 112 atoms): from 32 s (1 face) to 3.5 min (12 faces) on 16 vCPUs, summing to 4.9 min.", "Our DFT code, r²SCAN relaxation in a fixed cell, 5 runs (cell with vacuum): from 38 s (20 atoms, 45 k-points, 5 steps) to 1.8 min (30 atoms, 36 k-points, 5 steps) on 16 vCPUs, summing to 5.6 min.", "Our DFT code, r²SCAN single point, 9 runs: from 15 s (10 atoms, 936 k-points) to 74 s (20 atoms, 104 k-points, cell with vacuum) on 16 vCPUs, summing to 7.1 min.", "Together these used 4.7 vCPU-hours.", "These runs were for 5 cuts of its faces together."]}}